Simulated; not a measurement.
{"formula": "RhSi3P3", "space_group": "P2_1", "property": "spin–orbit splittings at the band edges", "method": {"name": "r²SCAN with spin–orbit coupling", "program": "dft", "known_error": "In our tests on 11 semiconductors with no atom heavier than tellurium, r²SCAN's split-off energies were typically 5% under the measured ones (in Carrier and Wei, arXiv:cond-mat/0403409), while its gaps are usually too narrow, and its spin splittings have had only one test against measurement (Sakano et al., arXiv:1205.3005)."}, "notes": ["The bands, and so the gap, were made self-consistent with spin–orbit coupling, with no atom moved.", "Coordinates of k are in the reciprocal axes of the conventional cell.", "The remaining notes are on the crystal's structure and ground state.", "The gap in r²SCAN is typically 20 to 30% too narrow, by our tests."], "caution": "The crystal's structure or ground state is in some doubt; see the notes after the results.", "values": {"r²SCAN_gap_without_the_coupling_eV": 1.42, "r²SCAN_gap_with_the_coupling_eV": 1.41, "valence_top_at": "near k = (0.02, 0.48, 0.17)", "conduction_bottom_at": "near k = (0.4, 0.48, 0)", "valence_spin_splitting_meV": 8, "conduction_spin_splitting_meV": 16}, "structure": {"cell": {"a": 6.065, "b": 5.865, "c": 13.061, "beta": 90.02}, "sites": [["Rh", "2a", 0.012, 0, 0.3795], ["Rh", "2a", 0.4849, 0.0705, 0.8796], ["Si", "2a", 0.0626, 0.531, 0.9299], ["Si", "2a", 0.0849, 0.3751, 0.4515], ["Si", "2a", 0.1604, 0.5019, 0.1821], ["Si", "2a", 0.3739, 0.9655, 0.715], ["Si", "2a", 0.3719, 0.9456, 0.4279], ["Si", "2a", 0.4683, 0.9487, 0.1727], ["P", "2a", 0.0305, 0.1123, 0.6747], ["P", "2a", 0.1133, 0.1436, 0.9267], ["P", "2a", 0.1304, 0.1136, 0.2111], ["P", "2a", 0.3589, 0.5785, 0.6814], ["P", "2a", 0.4034, 0.6869, 0.9476], ["P", "2a", 0.4386, 0.5535, 0.4301]], "relaxed_in": "r²SCAN", "starting_structure": "a guess, made by putting other elements into another crystal's structure, and relaxing or resizing it with learned potentials"}, "ground_state": {"method": "r²SCAN", "program": "dft", "energy_above_hull_meV_per_atom": 26, "magnetic_order": "none"}, "notes_on_the_results": {"notes": ["Without the coupling, neither edge is a threefold level that lies clear of the other bands, so no split-off energy is given.", "Spins at the valence edge: the band's two branches lie 7.6 meV apart. The edge lies 0.086 Å⁻¹ from the zone-boundary point k = (0, 0.5, 0), where time reversal makes them meet, and 7.2 meV higher than the band there. At that point another level lies only 11 meV away, so no one linear coefficient describes it. In the directions that were tried, a step of 0.004 Å⁻¹ parts the two levels nearest the gap as an α of up to 0.53 eV Å would, which doesn't count.", "Spins at the conduction edge: the band's two branches lie 16 meV apart. The edge lies 0.110 Å⁻¹ from the zone-boundary point k = (0.5, 0.5, 0), where time reversal makes them meet, and 30 meV lower than the band there. That is more than the splitting, so the edge has been moved by something else, and no linear coefficient describes it.", "The remaining notes are on the crystal's structure and ground state.", "The crystal lies 26 meV per atom above another structure of this formula, one from our own calculations in space group Cm."]}, "run_times": {"this_property": ["r²SCAN+SOC single point with band energies (28 atoms, 24 k-points, with a search for the band edges over many further k-points): 1.9 min on 16 vCPUs (AMD EPYC)."]}}